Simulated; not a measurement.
{"material": "amorphous Sn₄₇Zr₂₄Al₁₇In₁₂ oxide", "family": "amorphous oxide semiconductors", "design": {"base": "Sn", "second": "In", "second_percent": 12, "third": "Al", "third_percent": 17, "fourth": "Zr", "fourth_percent": 24}, "nominal_atomic_percent": {"Al": 5.95, "In": 4.2, "O": 64.97, "Sn": 16.46, "Zr": 8.41}, "method": "One cell of this glass, which learned potentials quenched from the melt and DFT then relaxed. One cell's values scatter about the glass's. Springs kept the hot anions from pairing. So fast a quench leaves more disorder than a real glass has, and the composition may really crystallise or unmix. VASP then calculated the cells in r²SCAN+rVV10 at one k-point, without spin. A cell counts as relaxed if no force is over 0.15 eV/Å. A learned potential proposes how the ions follow a strain or a field, and directions in which it slides are pinned. That can leave one cell's modulus a fifth too high. The moduli are Voigt's averages, an upper bound. Neighbours are counted within 1.32 times the cation's usual distance to its three nearest anions, and their means are over the cations. The mean bond length averages each kind of bond's median. The formation energy is from the elements' crystals and molecules, whose runs had their own cutoff and k-meshes, with no correction. The electrons' responses are plain r²SCAN's. The spectrum is of independent electrons on a finer mesh, with the empty bands raised by HSE06's shift. Tauc's line is fitted where α is 30,000 to 200,000 per cm, and no gap is given where it ends well below the cells' lowest transitions. The index is at 633 nm, from ε∞ in a finite field, with that spectrum's dispersion.", "check_against_measurements": {"summary": "Against measurements on dense films and bulk glasses of oxides and oxynitrides, this method's mean error, and its root-mean-square error in a change, were: density 1% low and 5% (45 cases); Young's modulus 18% low and 21% (29 cases); index 1% high and 3% (34 cases); dielectric constant κ 3% low and 37% (76 cases); Tauc gap 13% low and 23% (31 cases, and 1 with no value). Over amorphous materials of all sorts, they were 1% high and 2% for 50 bond lengths, and 1% high and 13% for 53 coordination numbers. No formation energy or thermal conductivity was compared.", "properties": {"density": {"bar": "met", "least_change_taken_as_resolved": "12%"}, "Young's modulus": {"bar": "missed, with an error in a change of 21% (23% among films), against a bar of 11% and 64% for predicting no change", "least_change_taken_as_resolved": "26%"}, "refractive index": {"bar": "missed, with an error in a change of 4.1% among films, against a bar of 3.5% and 19% for predicting no change", "least_change_taken_as_resolved": "7%"}, "dielectric constant κ": {"bar": "missed, with an error in a change of 37% (45% among films), against a bar of 15% and 90% for predicting no change", "least_change_taken_as_resolved": "57%"}, "mean bond length": {"bar": "missed, with an error in a change of 2.7% among films, against a bar of 2% and 22% for predicting no change", "least_change_taken_as_resolved": "4%"}, "mean coordination number": {"bar": "missed, with an error in a change of 13% (15% among films), against a bar of 10% and 69% for predicting no change", "least_change_taken_as_resolved": "17%"}}}, "atoms_in_the_cell": {"Al": 6, "In": 4, "O": 63, "Sn": 16, "Zr": 8}, "density_g_per_cm3": 6.068, "youngs_modulus_gpa": 147.387, "mean_coordination": 5.971, "mean_bond_length_angstrom": 2.071, "formation_energy_ev_per_atom": -2.461, "static_dielectric_constant": 17.777, "refractive_index": 2.06, "tauc_gap_ev": 3.389, "bulk_modulus_gpa": 126.507, "shear_modulus_gpa": 56.434, "electronic_dielectric_constant": 4.092, "hse06_gap_between_levels_at_gamma_ev": 3.22, "failures": [], "structure_from_the_learned_potential": {"cubic_cell_side_angstrom": 10.534, "positions_angstrom": {"Al": [[1.202, 9.993, 10.483], [7.258, 9.1, 0.345], [4.54, 3.448, 8.462], [10.326, 5.21, 3.653], [2.989, 0.754, 1.368], [9.073, 0.213, 8.668]], "In": [[4.758, 9.33, 7.409], [9.48, 0.125, 5.668], [0.905, 4.645, 6.77], [2.495, 5.532, 1.984]], "O": [[7.95, 0.776, 4.249], [5.382, 0.227, 5.735], [9.457, 4.448, 7.818], [5.733, 9.987, 0.16], [1.932, 7.11, 7.269], [5.747, 2.525, 3.93], [0.754, 0.544, 4.719], [8.063, 1.508, 9.46], [2.906, 3.785, 0.854], [0.439, 9.141, 1.362], [2.99, 7.264, 3.205], [7.036, 2.225, 1.198], [6.492, 8.172, 7.145], [4.533, 2.778, 6.609], [10.234, 0.387, 10.084], [2.826, 10.302, 7.077], [3.147, 2.103, 4.529], [2.903, 5.034, 5.647], [1.515, 8.738, 9.261], [0.038, 0.159, 7.544], [4.42, 1.491, 1.928], [8.669, 6.031, 3.665], [7.626, 8.456, 4.718], [1.208, 4.283, 3.069], [7.036, 4.234, 2.773], [9.795, 9.225, 3.886], [5.887, 9.658, 2.859], [4.183, 4.547, 3.015], [5.825, 6.966, 3.242], [6.36, 3.356, 8.101], [8.072, 0.438, 7.13], [9.72, 8.452, 6.697], [1.092, 6.207, 0.331], [6.167, 7.663, 0.647], [1.347, 4.833, 8.829], [4.336, 7.887, 5.717], [9.59, 2.105, 2.535], [0.387, 5.992, 5.254], [4.212, 7.832, 8.836], [4.874, 2.763, 10.12], [7.586, 2.918, 5.822], [5.424, 0.677, 8.291], [4.081, 5.155, 8.831], [3.665, 6.808, 0.6], [8.276, 7.991, 1.708], [10.384, 3.178, 10.407], [1.062, 2.741, 6.013], [9.001, 5.563, 0.923], [1.567, 1.003, 2.396], [3.38, 9.845, 3.617], [5.883, 5.191, 5.712], [2.83, 2.698, 8.284], [1.415, 8.583, 5.19], [0.376, 6.818, 2.901], [8.18, 10.386, 1.278], [2.915, 9.524, 1.168], [5.971, 5.122, 0.705], [7.183, 5.993, 8.676], [9.702, 3.653, 4.412], [8.157, 9.219, 9.299], [8.169, 6.425, 6.263], [2.209, 1.013, 10.348], [9.716, 7.041, 9.311]], "Sn": [[6.432, 1.572, 6.806], [9.461, 7.445, 4.907], [7.266, 6.103, 2.067], [6.138, 1.25, 10.112], [1.178, 9.048, 7.26], [1.84, 2.977, 9.981], [6.169, 7.176, 5.294], [7.913, 9.629, 3.098], [9.958, 5.064, 9.701], [9.065, 1.633, 0.7], [2.617, 6.974, 5.225], [4.452, 3.917, 4.869], [2.684, 1.675, 6.505], [7.954, 2.785, 3.764], [8.255, 7.656, 7.993], [10.145, 7.341, 1.14]], "Zr": [[4.413, 8.298, 1.982], [1.375, 9.596, 3.272], [4.858, 0.608, 3.829], [0.877, 2.406, 3.798], [5.287, 3.424, 1.667], [7.562, 4.577, 7.042], [5.467, 6.383, 9.708], [2.49, 6.756, 9.29]]}}, "structure_relaxed_by_dft": {"cubic_cell_side_angstrom": 10.523, "positions_angstrom": {"Al": [[1.208, 9.978, 10.479], [7.255, 9.086, 0.344], [4.539, 3.442, 8.436], [10.298, 5.207, 3.67], [2.99, 0.755, 1.354], [9.072, 0.21, 8.661]], "In": [[4.757, 9.32, 7.413], [9.48, 0.158, 5.655], [0.911, 4.643, 6.774], [2.513, 5.515, 1.982]], "O": [[7.922, 0.79, 4.239], [5.382, 0.209, 5.731], [9.461, 4.436, 7.825], [5.73, 9.972, 0.153], [1.936, 7.097, 7.262], [5.738, 2.526, 3.93], [0.782, 0.556, 4.725], [8.054, 1.499, 9.448], [2.904, 3.758, 0.866], [0.436, 9.127, 1.362], [2.954, 7.267, 3.191], [7.03, 2.236, 1.191], [6.488, 8.158, 7.147], [4.526, 2.761, 6.594], [10.229, 0.384, 10.078], [2.823, 10.283, 7.056], [3.141, 2.1, 4.507], [2.901, 5.023, 5.631], [1.5, 8.723, 9.251], [0.045, 0.169, 7.539], [4.429, 1.47, 1.912], [8.629, 6.004, 3.684], [7.618, 8.441, 4.703], [1.187, 4.307, 3.055], [7.016, 4.228, 2.771], [9.778, 9.26, 3.892], [5.884, 9.648, 2.845], [4.177, 4.541, 3.008], [5.799, 6.962, 3.24], [6.354, 3.354, 8.086], [8.07, 0.427, 7.123], [9.722, 8.438, 6.69], [1.089, 6.198, 0.369], [6.154, 7.656, 0.644], [1.351, 4.832, 8.839], [4.331, 7.875, 5.713], [9.579, 2.113, 2.534], [0.385, 5.984, 5.26], [4.206, 7.83, 8.831], [4.855, 2.762, 10.099], [7.585, 2.904, 5.818], [5.412, 0.678, 8.284], [4.075, 5.146, 8.814], [3.662, 6.8, 0.595], [8.253, 7.987, 1.707], [10.383, 3.169, 10.408], [1.064, 2.75, 6.0], [8.993, 5.552, 0.935], [1.563, 1.001, 2.378], [3.383, 9.833, 3.605], [5.886, 5.184, 5.705], [2.819, 2.692, 8.257], [1.408, 8.579, 5.183], [0.304, 6.874, 2.957], [8.176, 10.379, 1.275], [2.899, 9.515, 1.158], [5.958, 5.116, 0.703], [7.189, 5.978, 8.671], [9.691, 3.645, 4.421], [8.164, 9.2, 9.292], [8.176, 6.417, 6.254], [2.212, 1.009, 10.324], [9.717, 7.022, 9.308]], "Sn": [[6.434, 1.559, 6.799], [9.47, 7.451, 4.877], [7.25, 6.092, 2.072], [6.122, 1.249, 10.107], [1.174, 9.039, 7.25], [1.85, 2.968, 9.962], [6.17, 7.167, 5.295], [7.902, 9.634, 3.097], [9.959, 5.054, 9.709], [9.059, 1.632, 0.698], [2.611, 6.966, 5.222], [4.451, 3.913, 4.865], [2.674, 1.664, 6.48], [7.945, 2.792, 3.763], [8.261, 7.644, 7.98], [10.121, 7.34, 1.143]], "Zr": [[4.416, 8.291, 1.981], [1.38, 9.575, 3.266], [4.858, 0.61, 3.826], [0.887, 2.412, 3.782], [5.273, 3.417, 1.655], [7.575, 4.571, 7.03], [5.463, 6.377, 9.683], [2.481, 6.755, 9.29]]}}, "run_times": ["melt and quench on the learned potential PET-MAD-S 1.6 (with VASP's single points, to correct its pressure), 6 runs (97 to 103 atoms): 3,442 to 7,509 s each on 16 vCPUs (AMD EPYC).", "r²SCAN+rVV10 relaxation in VASP, 6 runs (97 to 103 atoms): 413 to 1,153 s each on 16 vCPUs (AMD EPYC, Intel Xeon).", "r²SCAN response to a field in VASP, 4 runs (97 to 103 atoms): 1,999 to 2,816 s each on 16 vCPUs (AMD EPYC).", "r²SCAN+rVV10 force constants in VASP, 4 runs (97 to 103 atoms): 712 to 1,383 s each on 16 vCPUs (AMD EPYC).", "r²SCAN+rVV10 elastic constants in VASP, 6 runs (97 to 103 atoms): 1,151 to 2,461 s each on 16 vCPUs (AMD EPYC).", "HSE06 levels in VASP, 4 runs (97 to 103 atoms): 211 to 371 s each on 16 vCPUs (AMD EPYC).", "r²SCAN optical spectrum in VASP, 4 runs (97 to 103 atoms): 1,381 to 2,105 s each on 16 vCPUs (AMD EPYC, Intel Xeon)."]}